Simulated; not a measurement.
{"formula": "CaLaTi2O6", "space_group": "Pc", "property": "band gap and magnetic moments under pressure", "method": {"name": "r²SCAN+U (U = 1.4 eV on Ti), from cells of slightly less and more volume with the shape and atoms relaxed, at 0 K", "program": "dft", "known_error": "In our tests of r²SCAN on nine mostly stiff crystals without moments, the gap's dE/d ln V was on average 1.0 eV from the measured one and its dE/dP 7 meV per GPa, though a soft crystal's error per GPa can be many times that, and those tests say nothing of a magnet's slopes."}, "notes": ["The remaining notes are on the crystal's structure and ground state.", "r²SCAN+U can choose the wrong magnetic order, or give one to a crystal that really has none.", "A U can give moments to a compound with one d electron that really has none, as it does the metal SrVO₃, and VO₂, whose ions really pair.", "With a U, an order of the d orbitals can distort a crystal far more than it really does."], "structure": {"cell": {"a": 5.499, "b": 5.527, "c": 9.522, "beta": 124.73}, "sites": [["Ca", "2a", 0, 0.2049, 0], ["La", "2a", 0.486, 0.2846, 0.4988], ["Ti", "2a", 0.2418, 0.2485, 0.7501], ["Ti", "2a", 0.7395, 0.2521, 0.2486], ["O", "2a", 0.0725, 0.0338, 0.2879], ["O", "2a", 0.3991, 0.4657, 0.2066], ["O", "2a", 0.4877, 0.0342, 0.7102], ["O", "2a", 0.5664, 0.2641, 0.9936], ["O", "2a", 0.9254, 0.229, 0.5045], ["O", "2a", 0.9919, 0.458, 0.792]], "relaxed_in": "r²SCAN+U (U = 1.4 eV on Ti)", "starting_structure": "a guess, made by putting other elements into another crystal's structure, and relaxing or resizing it with learned potentials"}, "values": {"gap_slope_with_pressure_meV_per_GPa": -23.6, "gap_slope_with_log_volume_eV": 4.25, "least_direct_gap_slope_with_log_volume_eV": 2.16, "log_moment_slope_with_log_volume": 0.06, "hydrostatic_bulk_modulus_GPa": 180}, "ground_state": {"method": "r²SCAN+U", "program": "dft", "energy_above_hull_meV_per_atom": 0, "band_gap_eV": 0.26, "magnetic_order": "ferromagnetic"}, "notes_on_the_results": {"notes": ["With 1% less and more volume (steps of 0.01 in ln V), and the shape and atoms relaxed, in the same magnetic order, the pressure changes by +1.84 and −1.75 GPa, which is a bulk modulus of 180 GPa. Each 1% of volume changes a by 0.28%, b by 0.36% and c by 0.33%, and the angles too.", "The r²SCAN+U gap changes by −42 meV when squeezed and by +43 meV when stretched, so dE/d ln V is 4.25 eV and dE/dP is −23.6 meV per GPa.", "The least direct gap changes by −21 meV when squeezed and by +22 meV when stretched, so its dE/d ln V is 2.16 eV and its dE/dP is −12.0 meV per GPa.", "The integral of the spin density's size, which is 0.11 μB per atom, changes by −0.06% when squeezed and by +0.06% when stretched, so d ln m/d ln V is 0.06. The net moment doesn't change.", "The remaining notes are on the crystal's structure and ground state.", "The crystal's relaxation began in space group Pmn2_1 with 20 atoms in the primitive cell, and didn't keep that symmetry."]}, "run_times": {"this_property": ["r²SCAN+U relaxation in a fixed cell, 7 runs (20 atoms, 160 k-points, spin-polarised): from 89 s (2 steps) to 4.1 min (6 steps) on 16 vCPUs (Intel Xeon), summing to 20 min.", "r²SCAN+U single point with band energies, 3 runs (20 atoms, 160 k-points, spin-polarised): from 87 s (bands at 181 k-points) to 1.8 min (bands at 165 k-points) on 16 vCPUs (Intel Xeon), summing to 4.7 min.", "Together these used 6.7 vCPU-hours."]}}